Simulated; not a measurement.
{"formula": "GeTe", "space_group": "R3m", "property": "a dopant's or impurity's charge states, levels and formation energy", "of": {"defect": "interstitial O"}, "series": ["Guests between the atoms in GeTe (R3m)", "O between the atoms in different crystals"], "results": {"r²SCAN+rVV10": {"method": {"name": "r²SCAN+rVV10 supercell at one k-point, searched from several starting structures in PBEsol, corrected for its size, and set against HSE06's band edges, with the energies of the states that are stable or nearly so from a larger supercell of 100 atoms at four k-points", "program": "VASP 6.6.1 for the supercells and the alignment of the band edges, and our DFT code for the host's permittivities, gap in HSE06 and competing phases, with our own scripts for the search, the relaxations and the size correction", "known_error": "As it's run here, against 10 measured levels of interstitials (all in Si or Ge), this method was 0.08 eV off on average, or 7% of the gap (18% at worst), where guessing mid-gap is 27% off. Any that it didn't find in the gap (2) count as at its edge. That passed our mark. For impurities of all sorts it missed our pass mark in Ge, since it lacked over a fifth of the levels and it often mistook the change from one guest to another: 29 levels were 24% of the gap off on average, and mostly too high. The tests of the method as it's run here weren't blind: the calculation, and our rules for which values count, were refined after results on those cases had been seen, though nothing was fitted to them. Formation energies were checked only for 8 interstitial 3d metals in Si, and were 0.43 eV (16%) from measured ones on average, and mostly too low.", "formation_energies": "They are VASP's, all raised by 0.08 eV, which is our DFT code's difference from it on single points at a charge of −2, each with its own elements. That is because VASP's PAW files here are lighter."}, "values": {"host_band_gap_in_HSE06_eV": 0.72, "stable_charges": [0, -2], "further_charges_may_be_stable": true, "transition_levels": [{"charges": "0/-2", "above_valence_band_eV": 0.03, "below_conduction_band_eV": 0.69}], "formation_energy_with_fermi_level_at_valence_band_top_eV": {"0": 2.25, "-2": 2.31}, "formation_energy_with_fermi_level_in_mid_gap_eV": 1.59, "growth_for_these_energies": {"favours_the_defect": "most", "chemical_potentials_from_elements_at_0_K_eV": {"O": -2.81}, "in_equilibrium_with": ["elemental Te", "solid GeO₂ from the Materials Project"]}}, "bader_charges": {"method": "Bader's partition of r²SCAN+rVV10's density in our DFT code, on VASP's structures and spins, in units of e. They are usually much smaller than formal charges.", "by_the_cell's_charge": {"0": {"guest": -1.24, "nearest_neighbours": [{"element": "Ge", "count": 1, "mean_charge": 0.79, "in_the_perfect_crystal": 0.39}, {"element": "Te", "count": 1, "mean_charge": 0.37, "in_the_perfect_crystal": -0.39}]}, "−2": {"guest": -1.33, "nearest_neighbours": [{"element": "Ge", "count": 3, "mean_charge": 0.67, "in_the_perfect_crystal": 0.39}]}}}, "second_code": {"method": "Our DFT code repeated the stable states in r²SCAN+rVV10 as single points on VASP's structures and spins, with its own PAW files and its own energies of the elements. It then searched each for a lower electronic state, with the spin free and the atoms held. The structures, the band edges, any change in a larger supercell and any hydrogen-like estimate are taken from the first calculation, so those aren't checked.", "levels_above_valence_band": {"(0/−2)": {"VASP_eV": 0.03, "dft_eV": 0.04, "difference_as_percent_of_the_gap": 1.1}}, "formation_energy_from_the_elements_in_mid_gap": {"VASP_eV": -1.3, "dft_eV": -1.22, "difference_as_percent": 6.4}, "search_by_charge": {"0": "It found no state more than 0.05 eV lower.", "−2": "It found no state more than 0.05 eV lower."}}}, "HSE06": {"method": {"name": "HSE06 supercell at one k-point, with the atoms relaxed from where r²SCAN+rVV10 left them after a search in PBEsol, and corrected for its size, with r²SCAN+rVV10's changes of energy in a larger supercell of 100 atoms at four k-points", "program": "Our DFT code, after the semilocal runs in VASP 6.6.1, with our own scripts for the search, the relaxations and the size correction", "known_error": "As it's run here, against 9 measured levels of interstitials (all in Si or Ge), this method was 0.13 eV off on average, or 12% of the gap (28% at worst), where guessing mid-gap is 26% off. Any that it didn't find in the gap (2) count as at its edge. That missed our pass mark, since it lacked over a fifth of the levels. It gave no value for 1 more. For impurities of all sorts it missed our pass mark in Ge, since it lacked over a fifth of the levels and it often mistook the change from one guest to another: 30 levels were 24% of the gap off on average, and mostly too high. The tests of the method as it's run here weren't blind: the calculation, and our rules for which values count, were refined after results on those cases had been seen, though nothing was fitted to them."}, "values": {"host_band_gap_eV": 0.72, "stable_charges": [0, -2], "further_charges_may_be_stable": true, "transition_levels": [{"charges": "0/-2", "above_valence_band_eV": 0.03, "below_conduction_band_eV": 0.69}]}}, "DD-RSH-CAM": {"method": {"name": "DD-RSH-CAM supercell at one k-point, with the atoms relaxed from where r²SCAN+rVV10 left them after a search in PBEsol, and corrected for its size, with r²SCAN+rVV10's changes of energy in a larger supercell of 100 atoms at four k-points", "program": "Our DFT code, after the semilocal runs in VASP 6.6.1, with our own scripts for the search, the relaxations and the size correction", "known_error": "As it's run here, against 9 measured levels of interstitials (all in Si or Ge), this method was 0.23 eV off on average, or 20% of the gap (54% at worst), and mostly too high, where guessing mid-gap is 26% off. Any that it didn't find in the gap (2) count as at its edge. That missed our pass mark, since it lacked over a fifth of the levels. It gave no value for 1 more. For impurities of all sorts it missed our pass mark in Ge, since it lacked over a fifth of the levels and it often mistook the change from one guest to another: 30 levels were 23% of the gap off on average, and mostly too high. The tests of the method as it's run here weren't blind: the calculation, and our rules for which values count, were refined after results on those cases had been seen, though nothing was fitted to them."}, "values": {"host_band_gap_eV": 0.54, "stable_charges": [0, -1, -2], "further_charges_may_be_stable": true, "transition_levels": [{"charges": "0/-1", "rests_on": "a hydrogen-like model with r²SCAN's band mass", "above_valence_band_eV": 0.0, "below_conduction_band_eV": 0.54, "kind": "shallow acceptor"}, {"charges": "-1/-2", "rests_on": "a hydrogen-like model with r²SCAN's band mass", "above_valence_band_eV": 0.0, "below_conduction_band_eV": 0.54, "kind": "shallow acceptor"}]}}}, "agreement": "The functionals r²SCAN+rVV10, HSE06 and DD-RSH-CAM agree that this defect can turn negative (an acceptor level), but not on its charges: in r²SCAN+rVV10 and HSE06 it is stable at a charge of 0 and −2; in DD-RSH-CAM at 0, −1 and −2. A level counts here however deep it is, and needn't dope the crystal. Further charges may be stable in each. The one level that can be compared is (0/−2): r²SCAN+rVV10 and HSE06 put it 4% and 4% of the way up their gaps, and differ by under 1% of the gap. These results aren't independent: the hybrids start from r²SCAN+rVV10's structures and spins, or from each other's, and try no other charge, and r²SCAN+rVV10 takes HSE06's band edges.", "formation_energy_from_the_elements_in_mid_gap": {"about": "The guest comes from its element at 0 K, and any atom that it replaces returns to its own, so no compound limits their chemical potentials. The Fermi level is in the middle of HSE06's gap, and each method has its own lowest charge there. The elements have r²SCAN's structures and magnetic orders in each method, but for weak moments and moves worth under 0.05 eV, and any change that r²SCAN found in a larger supercell is added in each. Unless it's noted otherwise, the r²SCAN and rev-vdW-DF2 values are VASP's, shifted by our DFT code's difference from it on single points in r²SCAN. The HSE06 value comes from the same code and supercells as its levels, with no dispersion forces. The rev-vdW-DF2 value comes from single points in VASP on r²SCAN's structures and spins, at each charge within 0.5 eV of the lowest in r²SCAN. HSE06's and rev-vdW-DF2's formation energies haven't been checked against measurements.", "r²SCAN+rVV10": {"program": "VASP, shifted towards our DFT code", "charge": -2, "energy_eV": -1.22}, "HSE06": {"program": "our DFT code", "charge": -2, "energy_eV": -0.92, "by_charge_with_fermi_level_at_valence_band_top_eV": {"0": -0.26, "−2": -0.2}}, "rev-vdW-DF2": {"program": "VASP, shifted towards our DFT code", "charge": -2, "energy_eV": -1.16}, "agreement": {"on_the_sign": "they agree", "spread_eV": 0.3, "spread_as_percent_of_the_mean_size": 27}}, "explaining_quantities": {"about": "These are for the first supercell, and the charges that came out stable, except those whose energy is only an estimate. Each functional relaxes from the last one's structure, and stops once it's predicted to gain under 8 meV more (16 in r²SCAN, after its first step), so distances may be a few hundredths of an Å off its own minimum, or still the last one's. One k-point can split bonds that should be equal, by as much as 6% for a soft centre in a narrow gap, and so a splitting of that size doesn't show a real distortion. A guest's move off its site may be false too. Orbitals are Kohn–Sham ones at the supercell's one k-point, which misses the band edges, and count from that functional's own valence-band top with no correction for the cell's charge, so they aren't transition levels. The nearest atoms needn't all be bonded.", "host_band_edges_on_r²SCAN+rVV10's_structure_with_the_mean_potentials_aligned": {"r²SCAN+rVV10": {"valence_band_top_eV": 0.0, "conduction_band_bottom_eV": 0.52}, "HSE06": {"valence_band_top_eV": -0.11, "conduction_band_bottom_eV": 0.61}}, "host_static_permittivity_in_r²SCAN_principal_values": [39.2, 105.8, 105.8], "r²SCAN+rVV10": {"moments_and_shares": "within VASP's atomic spheres", "by_charge": {"0": {"nearest_atoms_Å": {"Ge": [1.84, 3.01], "Te": [1.97, 3.02]}, "largest_move_of_a_host_atom_Å": 0.56, "the_cell's_moment_μB": 0, "highest_filled_orbital": {"eV": -0.39, "percent_on_the_guest": 2}, "lowest_empty_orbital": {"eV": 0.74, "percent_on_the_guest": 5}}, "-2": {"nearest_atoms_Å": {"Ge": [1.96, 1.97, 1.98], "Te": [2.87]}, "largest_move_of_a_host_atom_Å": 0.55, "the_cell's_moment_μB": 0, "highest_filled_orbital": {"eV": -0.35, "percent_on_the_guest": 1}, "lowest_empty_orbital": {"eV": 0.85, "percent_on_the_guest": 0}}}}, "HSE06": {"moments_and_shares": "Hirshfeld's and Voronoi's, in our DFT code", "by_charge": {"0": {"nearest_atoms_Å": {"Ge": [1.79, 3.11], "Te": [1.94, 3.1]}, "largest_move_of_a_host_atom_Å": 0.57, "the_cell's_moment_μB": 0, "highest_filled_orbital": {"eV": -0.45, "percent_on_the_guest": 1}, "lowest_empty_orbital": {"eV": 1.03, "percent_on_the_guest": 3}}, "-2": {"nearest_atoms_Å": {"Ge": [1.94, 1.95, 1.95], "Te": [2.9]}, "largest_move_of_a_host_atom_Å": 0.57, "the_cell's_moment_μB": 0, "highest_filled_orbital": {"eV": -0.41, "percent_on_the_guest": 1}, "lowest_empty_orbital": {"eV": 1.12, "percent_on_the_guest": 0}}}}, "DD-RSH-CAM": {"moments_and_shares": "Hirshfeld's and Voronoi's, in our DFT code", "by_charge": {"-2": {"nearest_atoms_Å": {"Ge": [1.93, 1.94, 1.94], "Te": [2.89]}, "largest_move_of_a_host_atom_Å": 0.58, "the_cell's_moment_μB": 0, "highest_filled_orbital": {"eV": -0.4, "percent_on_the_guest": 1}, "lowest_empty_orbital": {"eV": 0.88, "percent_on_the_guest": 0}}}}}, "structure": {"host": {"relaxed_in": "r²SCAN+rVV10", "relaxed_by": "our DFT code", "cell": {"a": 4.171, "c": 10.808}, "sites": [["Ge", "3a", 0, 0, 0], ["Te", "3a", 0, 0, 0.4678]], "starting_structure": "a calculated one from the Materials Project"}, "defect_in_r²SCAN+rVV10": {"supercell_vectors_Å": [[0.0, 0.0, -10.808], [10.428, 6.021, -3.603], [0.0, -12.042, -3.603]], "the_16_nearest_atoms_from_the_guest_by_charge_Å": {"0": [["Ge", 0.91, 1.12, -1.13], ["Te", -1.78, -0.38, 0.76], ["Ge", 0.64, -1.39, 2.59], ["Te", 2.98, -0.14, 0.49], ["Ge", -1.47, -2.63, -0.92], ["Te", 0.8, -1.34, -3.14], ["Te", 0.78, 3.46, 0.51], ["Ge", -1.4, 2.17, 2.58], ["Ge", -3.51, 1.03, -0.99], ["Te", 0.73, -3.76, 0.5], ["Ge", 2.81, -2.55, -1.0], ["Te", -1.28, 2.22, -3.07], ["Te", 0.73, 1.02, 4.13], ["Ge", 2.8, 2.22, 2.61], ["Ge", -3.5, -1.44, 2.81], ["Te", -3.4, -1.36, -3.11]], "-2": [["Ge", -1.7, -0.98, -0.01], ["Ge", 0.08, 1.96, -0.19], ["Ge", 1.74, -0.91, -0.19], ["Te", 0.33, 0.19, -2.85], ["Te", 0.15, -2.54, 1.48], ["Te", -2.12, 1.4, 1.48], ["Te", 2.37, 1.37, 1.38], ["Ge", 0.16, 0.09, 3.23], ["Te", -3.86, 0.16, -2.34], ["Te", -1.79, -3.43, -2.35], ["Ge", -1.92, 1.39, -4.0], ["Ge", 0.25, -2.36, -4.0], ["Te", -1.87, 3.72, -2.38], ["Te", 2.29, -3.49, -2.37], ["Ge", -4.13, 2.56, -0.28], ["Ge", 0.15, -4.86, -0.28]]}}}, "notes": {"on all the methods": ["Charges from 0 to −2 were calculated, in a supercell of 50 atoms whose images lie 10.8 Å apart. There, at one mean-value k-point, away from Γ, VASP relaxed 37 defect structures with PBEsol, and then, with r²SCAN+rVV10, the best at each charge that the defect held. A relaxation stops, often at its first step in the second functional, once it is predicted to gain under 4 meV more in the first or 8 meV in the second (16 after its first step), and that gain is counted. One that runs out of steps may have up to 50 meV left. The size correction (after Kumagai and Oba) uses a static permittivity of 39 to 106 by axis. Of the structures in PBEsol, 24 began from random places, at charges of 0 and −2. Where PBEsol left other forms near the best there, the lowest few were relaxed in r²SCAN+rVV10 too. Last, four in PBEsol began from the best structure of a nearby charge. That stage found no clearly lower state that is counted. Since the first supercell's size can decide between close structures, three more of them, at a charge of 0, were relaxed in r²SCAN+rVV10 in a larger one too. No clearly lower state came of that.", "No run was made at a positive charge, since the search stops where PBEsol shows no level of the defect's own for more holes, so such a state isn't ruled out.", "Only its likeliest places and some random ones were calculated, so a lower one may have been missed.", "A guest that takes a host atom's site, and leaves that atom between the others, can count as this defect too, but the search often misses such forms. The values aren't compared with those of the two as separate defects, which may cost less.", "Only the nearest neighbours are listed, so longer bonds may be left out.", "Every value leaves out spin–orbit coupling, which in r²SCAN+rVV10 narrows the host's gap by 0.10 eV (20%).", "The host was relaxed with its symmetry kept. On a coarser k-mesh that both codes took, VASP's gap with the supercell's PAW files differs from our DFT code's in HSE06 by −0.020 eV (−2.7%), and in DD-RSH-CAM by +0.030 eV (+5.5%).", "DD-RSH-CAM's share of exact exchange comes from the electronic permittivity in r²SCAN, and wasn't made self-consistent. Fitted to the screening in the random-phase approximation on r²SCAN's bands, its inverse range is 1.21 Å⁻¹.", "The search can still miss a lower structure. In 91 settled defects of a random sample, twelve further random starting structures at each charge that they held lowered the least energy at some Fermi level by over 0.1 eV in 11, in r²SCAN's first supercell. The median of those falls was 0.4 eV (17% of the gap), and the largest 1.9 eV. Counting unstable charges too, 27 of 424 states fell by over 0.1 eV. This record's values include no such further random structures.", "To scale any error here, 0.1 eV is 14% of this crystal's gap in HSE06. The tests and other runs of ours that the methods' notes cite mostly used earlier builds of the programs."], "on r²SCAN+rVV10": ["Aligned by the mean electrostatic potential, HSE06's valence-band top lies 0.11 eV below r²SCAN+rVV10's, and its conduction-band bottom 0.09 eV above r²SCAN+rVV10's, whose gap is 0.52 eV with the supercell's settings. Unless it is said below, a deep level stays put while those edges move, so its depth changes by that edge's shift.", "With r²SCAN+rVV10, VASP also relaxed the states that are stable or nearly so in a larger supercell, of 100 atoms whose images lie 14.0 Å apart, and corrected them likewise. That changed their energies by +0.28 eV at 0, +0.15 eV at −1 and −0.02 eV at −2. In that cell they and the perfect crystal were last relaxed with four k-points in place of one, which by itself changed their energies by up to 0.17 eV, except that a state with a trapped or a widely spread carrier kept one, and takes that change from a state without it. One k-point had distorted the perfect crystal there, by 0.05 Å (root mean square), which the four undid. The first supercell keeps such a distortion, of 0.03 Å in r²SCAN+rVV10, so its structures are less sure. The results include those changes, while the structures are the first cell's. Any other charge takes the change of the nearest one that was repeated. Counting from the valence-band top, the first cell alone gave (0/−2) at 0.18 eV. A still larger cell might move (0/−2) by up to as much again, either way.", "The level (0/−2) takes more than one electron at once, but there the charge −1 lies 0.03 eV higher by a hydrogen-like estimate, so near that a negative U isn't shown.", "At a charge of −2, it has 3 Ge at 1.97 Å. At a charge of 0, it has 1 Ge at 1.84 Å and 1 Te at 1.97 Å.", "From its element at 0 K, whatever else that would form, it costs 2.81 eV less.", "O₂ is taken as no richer than at 1000 K and 1 bar, and all else is at 0 K.", "The chemical potentials rest on energies at 0 K in r²SCAN+rVV10, by our DFT code, of the elements, the host and any competing phases, each relaxed within its symmetry and searched for lower magnetic states in small cells. Those phases were picked from lists of known and predicted crystals by earlier calculations and learned potentials' estimates, so one may have been missed. Unmeasured cells that seem to be only the host with a little of the guest weren't counted."], "on HSE06": ["Our DFT code then relaxed the perfect cell and three of the defect's structures in HSE06, on the same lattice but without dispersion forces. The perfect cell's atoms moved by up to 0.01 Å, which gained 0.01 eV, and the defect's structures were given the same moves beforehand. The valence-band top and the gap of 0.72 eV are HSE06's by our DFT code for the crystal's own cell, whose atoms were relaxed likewise, but on a k-mesh and with its symmetry kept. That hardly changed the gap.", "At each structure's end our DFT code searched for a lower electronic state, with the net spin free. The atoms were held in that search, so it can miss a state that is lower only once they have moved. For the states that count it found none more than 0.03 eV lower.", "With r²SCAN+rVV10, VASP also relaxed the states that are stable or nearly so in a larger supercell, of 100 atoms whose images lie 14.0 Å apart, and corrected them likewise. That changed their energies by +0.28 eV at 0, +0.15 eV at −1 and −0.02 eV at −2. In that cell they and the perfect crystal were last relaxed with four k-points in place of one, which by itself changed their energies by up to 0.17 eV, except that a state with a trapped or a widely spread carrier kept one, and takes that change from a state without it. One k-point had distorted the perfect crystal there, by 0.05 Å (root mean square), which the four undid. The first supercell keeps such a distortion, of 0.03 Å in r²SCAN+rVV10, so its structures are less sure. HSE06 wasn't run in that cell, and its energies at those charges are given the same changes. A still larger cell might move a level by up to as much again, either way. Any other charge takes the change of the nearest one that was repeated.", "As the Fermi level rises through the gap, the defect's charge goes from 0 to −2. (0/−2) lies 0.03 eV above the valence-band top and 0.69 eV below the conduction-band bottom. It takes more than one electron at once, but there the charge −1 lies 0.03 eV higher by a hydrogen-like estimate, so near that a negative U isn't shown. No positive state was found to be stable in the gap.", "Counting from the valence-band top, the study from r²SCAN+rVV10's energies, in the same gap, has (0/−2) at 0.03 eV.", "At a charge of −2, it has 3 Ge at 1.95 Å. At a charge of 0, it has 1 Ge at 1.79 Å and 1 Te at 1.94 Å.", "The defect's own relaxation in HSE06 gained 0.04 eV at 0, 0.05 eV at −1 and 0.03 eV at −2."], "on DD-RSH-CAM": ["Our DFT code then relaxed the perfect cell and three of the defect's structures in DD-RSH-CAM, on the same lattice but without dispersion forces. The perfect cell's atoms moved by up to 0.01 Å, which gained 0.01 eV, and the defect's structures were given the same moves beforehand. The valence-band top and the gap of 0.54 eV are DD-RSH-CAM's by our DFT code for the crystal's own cell, whose atoms were relaxed likewise, but on a k-mesh and with its symmetry kept. That narrowed the gap by 0.01 eV. DD-RSH-CAM's share of exact exchange falls from 100% at short range to 3% at long range, which is the inverse of the crystal's electronic permittivity, and is half way between at 0.4 Å.", "At each structure's end our DFT code searched for a lower electronic state, with the net spin free. The atoms were held in that search, so it can miss a state that is lower only once they have moved. For the states that count it found none more than 0.03 eV lower.", "With r²SCAN+rVV10, VASP also relaxed the states that are stable or nearly so in a larger supercell, of 100 atoms whose images lie 14.0 Å apart, and corrected them likewise. That changed their energies by +0.28 eV at 0, +0.15 eV at −1 and −0.02 eV at −2. In that cell they and the perfect crystal were last relaxed with four k-points in place of one, which by itself changed their energies by up to 0.17 eV, except that a state with a trapped or a widely spread carrier kept one, and takes that change from a state without it. One k-point had distorted the perfect crystal there, by 0.05 Å (root mean square), which the four undid. The first supercell keeps such a distortion, of 0.03 Å in r²SCAN+rVV10, so its structures are less sure. DD-RSH-CAM wasn't run in that cell, and its energies at those charges are given the same changes. A still larger cell might move a level by up to as much again, either way. Any other charge takes the change of the nearest one that was repeated.", "As the Fermi level rises through the gap, the defect's charge goes from 0 to −1, then −2. (0/−1) is shallow: no deeper state of its hole was found, and a hydrogen-like model with a calculated band mass of 0.18 free-electron masses binds it by under 0.01 eV. (−1/−2) is shallow: no deeper state of its hole was found, and a hydrogen-like model with a calculated band mass of 0.18 free-electron masses binds it by under 0.01 eV. No positive state was found to be stable in the gap.", "Counting from the valence-band top, the study from r²SCAN+rVV10's energies, in HSE06's gap of 0.7 eV, has (0/−2) at 0.03 eV. That puts (0/−2) 0.69 eV below HSE06's conduction-band bottom.", "At a charge of −2, it has 3 Ge at 1.94 Å.", "At a charge of 0 it can rearrange, but the best such structure that was found misses being stable by 0.14 eV where it comes nearest: it has 1 Ge at 1.79 Å and 1 Te at 1.93 Å.", "The defect's own relaxation in DD-RSH-CAM gained 0.06 eV at 0, 0.05 eV at −1 and 0.04 eV at −2.", "A shallow level's depth isn't the hybrid's own, since the model takes the mass and permittivity that the study in r²SCAN used."]}, "run_times": ["HSE06 single point, with a search for lower states, in our DFT code (50 atoms): 14 s on one H200.", "HSE06 relaxation, with a search for lower states, in our DFT code, 4 runs (50 to 51 atoms): 12 to 40 s each on one H200.", "HSE06 band edges of the host in our DFT code, 2 runs (2 atoms): 13 to 36 s each on 16 vCPUs (AMD EPYC, Intel Xeon).", "HSE06 relaxation of the host's own cell in our DFT code (2 atoms): 12 s on 8 vCPUs (AMD EPYC).", "DD-RSH-CAM single point, with a search for lower states, in our DFT code (50 atoms): 20 s on one H200.", "DD-RSH-CAM relaxation, with a search for lower states, in our DFT code, 4 runs (50 to 51 atoms): 13 to 45 s each on one H200.", "DD-RSH-CAM band edges of the host in our DFT code, 2 runs (2 atoms): 10 to 21 s each on 16 vCPUs (AMD EPYC).", "DD-RSH-CAM relaxation of the host's own cell in our DFT code (2 atoms): 9 s on 8 vCPUs (AMD EPYC).", "HSE06 single point of a reference in our DFT code (2 atoms): 10 s on 8 vCPUs (AMD EPYC).", "r²SCAN+rVV10 single point, with a search for lower states, in our DFT code, 3 runs (50 to 51 atoms): 54 to 72 s each on 8 vCPUs (AMD EPYC).", "r²SCAN+rVV10 single point of a reference in our DFT code (2 atoms): 19 s on 8 vCPUs (AMD EPYC)."]}